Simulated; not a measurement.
{"formula": "Mg2MnSbO6", "space_group": "P1", "property": "dielectric response", "method": {"name": "r²SCAN+U (U = 1.7 eV on Mn) finite displacements for the vibrations and the Born charges, by forces and Berry phases, and HSE06 perturbation theory for the electronic permittivity, at 0 K, in its magnetic order", "program": "dft", "known_error": "In our tests of this method on magnetic insulators in which HSE06 gave a value, most of them with a U, the electronic permittivity was typically 5% from the measured one (12 crystals, whose mean errors reached 10%), and the static one typically 7% (15, many measured at room temperature, whose mean errors reached 21%)."}, "notes": ["Perturbation theory here doesn't take r²SCAN with spin, so the electronic permittivity is HSE06's, on the same structure.", "The indices and the reflectance, at normal incidence, hold well below the gap and above the vibrations, and the polarisability is by Clausius and Mossotti's relation. A single permittivity is a mean over directions, and the single index and the reflectance follow from the mean electronic permittivity. The principal indices are listed lowest first, and the birefringence is their spread.", "Tensors have x along a and y in the plane of a and b, and a Born tensor is that of the atom at its site's listed position, with a row for each direction of the field. An element's sites are numbered in the structure's order.", "The listed frequencies are harmonic, at Γ and transverse, with each degenerate set given once. Stability away from Γ wasn't calculated.", "The static permittivity is for a cell that keeps its shape, so it leaves out any part from a piezoelectric strain.", "The values leave out spin–orbit coupling.", "The remaining notes are on the crystal's structure and ground state.", "In our tests on oxides, the gap in r²SCAN with a U missed measured ones by 0.5 eV on average, and was about as often too wide as too narrow.", "r²SCAN+U can choose the wrong magnetic order, or give one to a crystal that really has none."], "caution": "Some of these results are doubtful; see the notes after them.", "values": {"static_permittivity": 11.5, "electronic_permittivity": 3.98, "ionic_permittivity": 7.51, "refractive_index": 1.99, "principal_refractive_indices": [1.908, 2.029, 2.043], "birefringence": 0.135, "reflectance_below_the_gap": 0.11, "electronic_polarisability_Å3_per_formula_unit": 12.6, "static_permittivity_tensor": [[11.2, -0.39, 0.5], [-0.39, 9.99, -0.02], [0.5, -0.02, 13.3]], "electronic_permittivity_tensor": [[4.07, 0.12, -0.09], [0.12, 3.81, 0.2], [-0.09, 0.2, 4.05]], "born_charges_e": [{"site": "Mg1", "mean": 2.07, "tensor": [[2.14, -0.15, -0.03], [0.19, 2.11, -0.19], [-0.04, 0.03, 1.97]]}, {"site": "Mg2", "mean": 2.08, "tensor": [[2.03, 0.24, -0.01], [-0.14, 2.19, 0.14], [-0.06, -0.09, 2.01]]}, {"site": "Mn", "mean": 3.38, "tensor": [[3.51, 0.76, -0.09], [-0.28, 3.11, 0.31], [-0.3, 0.28, 3.53]]}, {"site": "Sb", "mean": 5.05, "tensor": [[5.3, -1.08, -0.04], [0.78, 4.54, 0.54], [0.28, 0.51, 5.3]]}, {"site": "O1", "mean": -2.12, "tensor": [[-2.32, 0.34, 0.62], [0.29, -1.84, -0.44], [0.7, -0.5, -2.19]]}, {"site": "O2", "mean": -2.13, "tensor": [[-2.29, -0.39, -0.78], [-0.41, -1.93, -0.54], [-0.68, -0.57, -2.16]]}, {"site": "O3", "mean": -2.13, "tensor": [[-2.16, -0.29, -0.74], [-0.37, -1.95, -0.35], [-0.97, -0.35, -2.29]]}, {"site": "O4", "mean": -2.13, "tensor": [[-2.47, 0.45, 0.92], [0.3, -1.8, -0.26], [0.92, -0.16, -2.12]]}, {"site": "O5", "mean": -2.01, "tensor": [[-1.87, 0.07, 0.21], [-0.13, -2.19, 0.34], [0.31, 0.45, -1.97]]}, {"site": "O6", "mean": -2.07, "tensor": [[-1.87, 0.05, -0.07], [-0.23, -2.25, 0.47], [-0.15, 0.4, -2.08]]}], "infrared_active_frequencies_cm-1": [189, 223, 251, 271, 286, 291, 294, 304, 314, 330, 341, 375, 390, 396, 419, 437, 446, 462, 496, 499, 519, 533, 561, 604, 641, 663, 710], "permittivity_that_each_adds": [0.14, 0.77, 0.03, 0.15, 1.0, 0.03, 0.28, 0.57, 0.46, 0.12, 0.22, 0.27, 0.09, 0.1, 0.18, 0.27, 0.46, 0.21, 0.74, 0.6, 0.11, 0.02, 0.09, 0.33, 0.17, 0.08, 0.01], "other_optical_frequencies_cm-1": [], "highest_polar_longitudinal_frequency_cm-1": 771}, "structure": {"cell": {"a": 5.055, "b": 5.168, "c": 5.387, "alpha": 62.7, "beta": 89.8, "gamma": 61.85}, "sites": [["Mg", "1a", 0, 0, 0], ["Mg", "1a", 0.489, 0.0121, 0.4915], ["Mn", "1a", 0.2791, 0.4364, 0.8679], ["Sb", "1a", 0.7853, 0.427, 0.3775], ["O", "1a", 0.0717, 0.2542, 0.1622], ["O", "1a", 0.1757, 0.2538, 0.6681], ["O", "1a", 0.4016, 0.5271, 0.1578], ["O", "1a", 0.5609, 0.5343, 0.6638], ["O", "1a", 0.6958, 0.8909, 0.1874], ["O", "1a", 0.8801, 0.9565, 0.654]], "relaxed_in": "r²SCAN+U (U = 1.7 eV on Mn)", "starting_structure": "a calculated one from the Alexandria database"}, "ground_state": {"method": "r²SCAN+U", "program": "dft", "energy_above_hull_meV_per_atom": 30, "magnetic_order": "antiferromagnetic"}, "notes_on_the_results": {"notes": ["Of the 7.51 that the ions add to the mean permittivity, 1.00 comes from the vibration at 286 cm⁻¹ (kinetic energy 50% O, 21% Mn and 19% Sb), 0.77 from that at 223 cm⁻¹ (46% Mn, 19% O, 19% Mg and 16% Sb) and 0.74 from that at 496 cm⁻¹ (79% O and 15% Mg). The lowest vibration that adds 0.1 or more is at 189 cm⁻¹ (38% Mg, 24% O, 23% Mn and 14% Sb), and adds 0.14. The polar vibrations' mean frequency, weighted by what each adds and taken over inverse squares, is 332 cm⁻¹.", "The lowest optical vibration's kinetic energy is 38% Mg, 24% O, 23% Mn and 14% Sb, and the highest one's 99% O.", "Where the gap without exact exchange is narrow or closed, as it is here, HSE06's electronic permittivity can be far off.", "For comparison, the crystal was relaxed again and calculated wholly in PBEsol, with a U of 3.9 eV on Mn. Its volume there is 0.7% larger. Its gap on the k-mesh is then 1.35 eV. That gives a mean electronic permittivity of 4.84 and a static one of 12.5, with the lowest vibration at 182 cm⁻¹. That relaxation, and any run in PBEsol with phonons or Berry phases, count in this record's times, but not in its values.", "The remaining notes are on the crystal's structure and ground state.", "Learned potentials relaxed some other structures of this formula and put them higher, and DFT didn't calculate them, so one may still be lower."]}, "run_times": {"this_property": ["r²SCAN+U finite-difference Γ-point phonons with their ground state (20 atoms, 80 k-points, spin-polarised): 8.3 min on 16 vCPUs (AMD EPYC).", "r²SCAN+U single point with Berry-phase polarisation, 61 runs (20 atoms, 144 k-points, spin-polarised): 15 to 67 s each on 16 vCPUs, summing to 34 min.", "HSE06 single point (20 atoms, 24 k-points, spin-polarised): 4.5 min on 16 vCPUs (Intel Xeon).", "HSE06 DFPT permittivity and Born charges with their ground state (20 atoms, 24 k-points, spin-polarised): 11 min on 32 vCPUs (Intel Xeon).", "PBEsol+U single point, 3 runs (20 atoms, spin-polarised): from 11 s (24 k-points, light settings) to 18 s (60 k-points) on 4 vCPUs, summing to 41 s.", "PBEsol+U single point, 2 runs (20 atoms, spin-polarised): 14 s (60 k-points) and 25 s (196 k-points) on 16 vCPUs.", "PBEsol+U search for the lowest filling of the orbitals, 2 runs (20 atoms, 18 k-points, spin-polarised, light settings): 9 to 19 s each on 4 vCPUs (Intel Xeon).", "PBEsol+U relaxation (20 atoms, 60 k-points, spin-polarised, 7 steps): 87 s on 4 vCPUs (AMD EPYC).", "PBEsol+U single point with band energies (20 atoms, 196 k-points, bands at 134 k-points, spin-polarised): 2.0 min on 4 vCPUs (AMD EPYC 9R45).", "PBEsol+U single point with band energies (20 atoms, 196 k-points, bands at 22 k-points, spin-polarised): 4 s on one H100 GPU.", "PBEsol+U DFPT Γ-point phonons, permittivity and Born charges with their ground state (20 atoms, 108 k-points, further k-points of its own for the field's response, spin-polarised): 4.8 min on 16 vCPUs (AMD EPYC).", "Together these used 20 vCPU-hours and 4 s of an H100."]}}